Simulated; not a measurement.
{"formula": "ThGe2", "space_group": "Cmmm", "property": "Bader charges", "method": {"name": "r²SCAN, with Bader's analysis of the density", "program": "our DFT code", "known_error": "In our tests on over 100 crystals, our DFT code's and VASP's mean charges of an element differed by 0.01 e in the median, and by about 0.3 e at most, in perchlorates, where our DFT code's match a calculation with all the electrons."}, "notes": ["Sites are numbered by element in the order of the structure's list, and are given only where an element's atoms differ by 0.05 e or more.", "A Bader charge is not an oxidation state: in a salt it's usually smaller, and in an alloy it also counts how the atoms share the space.", "Our own script averages the atoms' charges, and gives any maximum of the density on a bond between two like atoms of a non-metal or metalloid to those atoms.", "Electrons between the atoms, as in an electride, count as an atom's unless the density has a maximum there.", "The values leave out spin–orbit coupling."], "caution": "The crystal's structure or ground state is in some doubt; see the notes after the results.", "values": {"mean_charges_e": {"Th": 1.7, "Ge": -0.85}, "charges_of_unlike_sites_e": {"Ge1": -0.78, "Ge2": -0.72, "Ge3": -0.95}, "mean_basin_volumes_Å3": {"Th": 23.1, "Ge": 23.7}}, "structure": {"cell": {"a": 4.013, "b": 16.927, "c": 4.153}, "sites": [["Th", "4i", 0, 0.3633, 0], ["Ge", "2a", 0, 0, 0], ["Ge", "2c", 0.5, 0, 0.5], ["Ge", "4j", 0, 0.2037, 0.5]], "relaxed_in": "r²SCAN", "starting_structure": "a calculated one from the Materials Project"}, "ground_state": {"method": "r²SCAN", "program": "our DFT code", "energy_above_hull_meV_per_atom": 0, "magnetic_order": "none"}, "notes_on_the_results": {"notes": ["The remaining notes are on the crystal's structure and ground state.", "Learned potentials relaxed some other structures of this formula and put them higher, and DFT didn't calculate them, so one may still be lower."]}, "run_times": {"this_property": ["Our DFT code, r²SCAN single point with Bader charges (6 atoms, 576 k-points): 18 s on 4 vCPUs (AMD EPYC)."]}}